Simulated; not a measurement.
{"material": "amorphous Ta₅₈La₄₂ oxide", "family": "optical oxide films and glasses", "design": {"base": "Ta", "second": "La", "second_percent": 42, "third": null, "third_percent": 0, "fourth": null, "fourth_percent": 0}, "nominal_atomic_percent": {"La": 13.64, "O": 67.53, "Ta": 18.83}, "method": "One cell of this glass, which learned potentials quenched from the melt and DFT then relaxed. One cell's values scatter about the glass's. Springs kept the hot anions from pairing. So fast a quench leaves more disorder than a real glass has, and the composition may really crystallise or unmix. VASP then calculated the cells in r²SCAN+rVV10 at one k-point, without spin. A cell counts as relaxed if no force is over 0.15 eV/Å. A learned potential proposes how the ions follow a strain or a field, and directions in which it slides are pinned. That can leave one cell's modulus a fifth too high. The moduli are Voigt's averages, an upper bound. Neighbours are counted within 1.32 times the cation's usual distance to its three nearest anions, and their means are over the cations. The mean bond length averages each kind of bond's median. The formation energy is from the elements' crystals and molecules, whose runs had their own cutoff and k-meshes, with no correction. The electrons' responses are plain r²SCAN's. The spectrum is of independent electrons on a finer mesh, with the empty bands raised by HSE06's shift. Tauc's line is fitted where α is 30,000 to 200,000 per cm, and no gap is given where it ends well below the cells' lowest transitions. The index is at 633 nm, from ε∞ in a finite field, with that spectrum's dispersion.", "check_against_measurements": {"summary": "Against measurements on dense films and bulk glasses of oxides and oxynitrides, this method's mean error, and its root-mean-square error in a change, were: density 1% low and 5% (45 cases); Young's modulus 18% low and 21% (29 cases); index 1% high and 3% (34 cases); dielectric constant κ 3% low and 37% (76 cases); Tauc gap 13% low and 23% (31 cases, and 1 with no value). Over amorphous materials of all sorts, they were 1% high and 2% for 50 bond lengths, and 1% high and 13% for 53 coordination numbers. No formation energy or thermal conductivity was compared.", "properties": {"density": {"bar": "met", "least_change_taken_as_resolved": "12%"}, "Young's modulus": {"bar": "missed, with an error in a change of 21% (23% among films), against a bar of 11% and 64% for predicting no change", "least_change_taken_as_resolved": "26%"}, "refractive index": {"bar": "missed, with an error in a change of 4.1% among films, against a bar of 3.5% and 19% for predicting no change", "least_change_taken_as_resolved": "7%"}, "dielectric constant κ": {"bar": "missed, with an error in a change of 37% (45% among films), against a bar of 15% and 90% for predicting no change", "least_change_taken_as_resolved": "57%"}, "Tauc gap": {"bar": "missed, with an error in a change of 23%, against a bar of 9% and 39% for predicting no change", "least_change_taken_as_resolved": "26%"}, "mean bond length": {"bar": "missed, with an error in a change of 2.7% among films, against a bar of 2% and 22% for predicting no change", "least_change_taken_as_resolved": "4%"}, "mean coordination number": {"bar": "missed, with an error in a change of 13% (15% among films), against a bar of 10% and 69% for predicting no change", "least_change_taken_as_resolved": "17%"}}}, "known_limit": "In the comparison with measurements, five of nine films with much La or Zr had a calculated κ of 1.6 to 1.8 times the measured one, though two of LaLuO₃ had a third too little. So a rise in κ that comes from adding either may not be real.", "atoms_in_the_cell": {"La": 13, "O": 67, "Ta": 19}, "density_g_per_cm3": 7.264, "youngs_modulus_gpa": 85.373, "mean_coordination": 6.562, "mean_bond_length_angstrom": 2.226, "formation_energy_ev_per_atom": -3.371, "static_dielectric_constant": 19.84, "refractive_index": 2.062, "tauc_gap_ev": 4.959, "bulk_modulus_gpa": 78.893, "shear_modulus_gpa": 32.347, "electronic_dielectric_constant": 4.102, "hse06_gap_between_levels_at_gamma_ev": 4.805, "failures": [], "structure_from_the_learned_potential": {"cubic_cell_side_angstrom": 11.481, "positions_angstrom": {"La": [[5.878, 8.751, 10.281], [3.6, 2.294, 5.038], [5.998, 10.759, 3.011], [5.642, 5.905, 2.079], [0.693, 10.44, 2.834], [1.103, 5.926, 2.336], [7.561, 4.492, 10.184], [9.369, 1.802, 6.59], [2.377, 7.963, 7.552], [6.725, 7.567, 5.239], [2.206, 2.839, 0.171], [10.702, 10.224, 8.214], [3.864, 0.183, 8.337]], "O": [[11.007, 4.19, 2.808], [10.054, 6.454, 2.037], [3.696, 10.056, 10.281], [3.598, 6.561, 9.124], [1.518, 10.062, 0.675], [3.448, 4.31, 10.211], [5.848, 4.477, 3.99], [9.079, 8.492, 4.676], [5.18, 1.611, 3.524], [3.418, 5.246, 1.309], [10.784, 1.119, 8.498], [11.259, 3.442, 7.184], [10.483, 8.986, 1.275], [9.476, 5.43, 9.124], [11.048, 6.995, 10.917], [7.724, 5.355, 0.941], [4.666, 3.589, 6.754], [11.375, 1.464, 2.061], [5.473, 9.911, 8.265], [10.252, 2.033, 4.336], [11.227, 8.023, 3.605], [1.907, 9.611, 4.779], [2.75, 7.043, 3.488], [9.414, 6.626, 6.468], [8.998, 0.605, 0.875], [4.101, 8.199, 5.812], [6.99, 5.668, 6.728], [6.521, 10.055, 5.246], [7.624, 0.998, 3.311], [3.367, 10.045, 2.649], [2.261, 3.63, 7.974], [1.244, 5.183, 11.426], [8.098, 9.422, 1.868], [10.667, 10.241, 10.676], [3.465, 0.846, 0.717], [2.071, 10.31, 7.559], [7.878, 9.971, 10.582], [5.656, 4.451, 8.779], [2.869, 5.66, 6.785], [8.534, 3.186, 2.511], [1.436, 3.608, 5.087], [8.583, 11.117, 7.315], [1.014, 8.791, 9.418], [5.341, 10.058, 0.851], [1.513, 0.988, 4.197], [7.21, 6.734, 9.576], [1.838, 1.419, 7.002], [0.115, 8.542, 6.682], [7.762, 7.001, 3.094], [3.631, 0.172, 5.784], [9.962, 4.265, 11.465], [9.627, 8.255, 8.886], [0.409, 6.049, 5.419], [0.647, 5.812, 8.394], [7.435, 8.454, 7.31], [2.085, 1.349, 9.712], [7.38, 2.901, 5.417], [0.36, 3.425, 9.896], [6.004, 3.447, 1.576], [5.997, 0.754, 7.19], [9.92, 10.907, 3.234], [11.29, 11.305, 6.066], [2.053, 7.586, 0.302], [4.861, 6.932, 0.021], [5.291, 8.282, 3.383], [1.996, 3.283, 2.503], [7.884, 3.188, 8.05]], "Ta": [[1.675, 11.211, 5.919], [8.482, 7.086, 8.185], [0.455, 8.685, 11.131], [9.348, 4.713, 1.646], [0.558, 2.616, 3.497], [3.493, 10.521, 0.616], [6.614, 3.866, 6.848], [9.248, 8.119, 2.781], [11.218, 5.302, 9.986], [3.167, 6.128, 11.165], [6.793, 10.58, 7.026], [9.124, 10.291, 0.369], [6.558, 2.89, 3.223], [3.523, 8.573, 4.07], [10.701, 7.564, 5.462], [0.853, 2.14, 8.532], [3.828, 4.749, 8.333], [9.44, 1.127, 2.778], [1.104, 4.702, 6.638]]}}, "structure_relaxed_by_dft": {"cubic_cell_side_angstrom": 11.302, "positions_angstrom": {"La": [[5.851, 8.531, 10.035], [3.686, 2.625, 4.517], [6.233, 10.406, 2.826], [5.379, 6.037, 2.105], [0.755, 10.271, 2.932], [1.175, 5.806, 2.522], [7.319, 4.233, 10.22], [8.901, 1.72, 6.533], [2.827, 8.13, 7.586], [7.021, 7.467, 5.266], [1.84, 2.62, 0.2], [10.714, 10.118, 8.126], [3.859, 0.406, 8.589]], "O": [[10.701, 4.19, 2.997], [10.263, 6.43, 1.795], [3.627, 9.65, 10.187], [3.554, 6.353, 9.06], [1.657, 10.015, 0.797], [3.096, 4.112, 10.029], [5.476, 3.997, 3.337], [9.004, 8.582, 4.384], [5.008, 1.339, 3.003], [3.428, 5.008, 1.299], [10.1, 1.189, 8.643], [10.81, 3.505, 7.056], [10.508, 8.932, 1.219], [9.276, 5.358, 8.995], [10.899, 7.035, 10.66], [7.312, 5.246, 1.081], [4.493, 3.854, 6.447], [11.207, 1.624, 1.933], [5.022, 9.725, 8.054], [10.074, 1.828, 4.281], [0.008, 8.004, 3.507], [2.45, 9.593, 4.899], [3.054, 6.953, 3.381], [9.291, 7.128, 6.409], [8.78, 0.68, 0.687], [4.448, 7.83, 5.739], [7.077, 5.631, 6.777], [6.259, 9.979, 5.24], [7.518, 0.996, 3.172], [3.674, 9.88, 2.601], [2.052, 3.383, 7.691], [1.123, 5.057, 0.135], [8.051, 8.968, 1.594], [10.651, 10.212, 10.504], [3.546, 0.882, 0.139], [2.122, 10.392, 7.555], [7.821, 9.904, 10.26], [5.364, 4.108, 8.707], [2.614, 5.694, 6.757], [8.399, 3.122, 2.407], [1.36, 3.648, 5.062], [8.499, 10.742, 7.042], [1.202, 8.771, 9.333], [5.495, 10.003, 0.677], [1.513, 0.961, 4.132], [7.07, 6.57, 9.572], [0.41, 0.981, 6.709], [0.562, 8.038, 6.948], [8.218, 6.422, 3.145], [3.314, 0.945, 6.159], [9.599, 4.473, 0.176], [9.473, 8.247, 8.885], [0.21, 6.07, 5.257], [0.584, 5.565, 8.444], [7.11, 8.368, 7.506], [1.689, 1.242, 9.35], [7.057, 2.895, 5.474], [0.088, 3.302, 9.912], [6.165, 2.753, 0.705], [6.038, 0.764, 7.444], [9.73, 10.708, 2.839], [11.256, 9.943, 5.434], [2.015, 7.402, 0.458], [4.7, 6.852, 0.061], [5.607, 8.083, 3.34], [1.975, 3.205, 2.577], [7.719, 3.125, 8.083]], "Ta": [[1.752, 11.214, 5.883], [8.414, 6.968, 8.225], [0.631, 8.613, 11.031], [9.001, 4.931, 1.923], [0.448, 2.686, 3.637], [3.614, 10.403, 0.59], [6.44, 3.878, 6.919], [9.392, 7.987, 2.625], [10.909, 5.241, 10.08], [3.049, 5.909, 11.007], [6.621, 10.336, 7.03], [9.05, 10.173, 0.249], [6.382, 2.57, 2.491], [3.819, 8.447, 4.092], [10.785, 7.961, 5.46], [0.359, 2.169, 8.386], [3.538, 4.567, 8.142], [9.353, 1.188, 2.535], [0.839, 4.864, 6.613]]}}, "run_times": ["melt and quench on the learned potential PET-MAD-S 1.6, 4 runs (98 to 99 atoms): 5,166 to 6,455 s each on 4 vCPUs (Intel Xeon).", "r²SCAN+rVV10 relaxation in VASP, 6 runs (98 to 99 atoms): 537 to 20,572 s each on 16 vCPUs (AMD EPYC, Intel Xeon).", "r²SCAN response to a field in VASP, 4 runs (98 to 99 atoms): 1,926 to 3,980 s each on 16 vCPUs (AMD EPYC).", "r²SCAN+rVV10 force constants in VASP, 4 runs (98 to 99 atoms): 919 to 1,114 s each on 16 vCPUs (AMD EPYC, Intel Xeon).", "r²SCAN+rVV10 elastic constants in VASP, 6 runs (98 to 99 atoms): 1,177 to 3,956 s each on 16 vCPUs (AMD EPYC, Intel Xeon).", "HSE06 levels in VASP, 4 runs (98 to 99 atoms): 301 to 461 s each on 16 vCPUs (AMD EPYC).", "r²SCAN optical spectrum in VASP, 4 runs (98 to 99 atoms): 917 to 1,857 s each on 16 vCPUs (AMD EPYC, Intel Xeon).", "melt and quench on the learned potential PET-MAD-S 1.6 (with VASP's single points, to correct its pressure), 2 runs (98 atoms): 5,837 to 5,846 s each on 4 vCPUs (AMD EPYC)."]}